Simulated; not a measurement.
{"material": "amorphous Hf₅₇Ta₃₇Zr₆ oxide", "nominal_atomic_percent": {"Hf": 17.9, "O": 68.6, "Ta": 11.62, "Zr": 1.88}, "how_its_cells_were_made": "The learned potential PET-MAD-S 1.6 cooled 6 melts of about 102 atoms (starting temperature 4400 to 4500 K) at 97 to 99 K/ps, with its pressure corrected to DFT's, to 45% of their starting temperature, and then to 300 K in a few ps. VASP, in r²SCAN+rVV10 without spin, then relaxed each glass's atoms and volume at 0 K. Springs kept the hot anions from pairing. So fast a quench leaves more disorder than a real glass has, and the composition may really crystallise or unmix.", "cell": "Number 2 of 6. One cell's values scatter about the glass's.", "atoms_in_the_cell": {"Hf": 18, "O": 70, "Ta": 12, "Zr": 2}, "structure": {"method": "A learned potential's quench, last relaxed in r²SCAN+rVV10 by our DFT code.", "cubic_cell_side_angstrom": 10.878, "positions_angstrom": {"Hf": [[7.99, 4.87, 6.03], [2.33, 0.4, 9.11], [0.24, 3.31, 8.22], [3.75, 8.84, 1.13], [6.01, 1.6, 9.99], [4.08, 8.29, 8.79], [9.92, 9.28, 9.73], [6.1, 6.22, 3.11], [8.7, 0.83, 1.28], [5.54, 3.08, 2.97], [4.99, 5.26, 8.77], [3.4, 1.58, 1.09], [1.34, 6.34, 9.23], [3.21, 5.23, 1.35], [8.53, 6.36, 8.84], [5.33, 10.73, 3.69], [0.91, 5.11, 5.52], [6.8, 4.5, 0.17]], "O": [[5.39, 9.88, 1.79], [10.11, 7.68, 3.34], [4.13, 0.9, 10.16], [10.87, 8.5, 0.69], [7.57, 6.44, 4.55], [6.03, 1.09, 8.07], [9.0, 4.72, 7.82], [2.68, 9.18, 10.33], [0.62, 10.15, 8.52], [3.97, 0.26, 5.19], [4.03, 2.86, 5.09], [8.01, 7.05, 7.0], [10.54, 8.85, 6.21], [1.23, 7.21, 5.31], [0.08, 3.83, 4.08], [1.85, 8.48, 2.31], [5.57, 8.86, 4.35], [6.29, 4.03, 4.67], [7.23, 0.25, 10.84], [3.91, 4.18, 7.45], [10.37, 5.41, 1.52], [2.91, 10.54, 1.9], [6.87, 7.41, 1.68], [4.29, 1.49, 2.88], [8.4, 2.9, 5.7], [2.89, 5.34, 5.26], [6.78, 1.32, 3.22], [3.1, 8.77, 5.27], [1.38, 3.07, 6.23], [1.32, 0.02, 6.15], [2.62, 3.38, 1.24], [6.16, 3.5, 9.41], [8.96, 10.17, 8.2], [8.18, 2.81, 0.69], [1.81, 1.66, 3.88], [3.38, 6.39, 9.39], [0.94, 5.22, 7.54], [1.74, 5.96, 2.99], [3.46, 1.35, 7.39], [6.83, 4.61, 2.19], [5.0, 6.45, 4.92], [9.34, 0.2, 5.31], [5.25, 8.62, 10.49], [10.2, 1.75, 7.28], [10.4, 7.34, 9.14], [8.09, 9.93, 1.99], [6.68, 6.08, 9.56], [4.39, 4.76, 2.99], [7.99, 8.86, 5.21], [2.04, 7.81, 7.9], [0.1, 0.13, 2.67], [10.86, 2.6, 1.42], [5.7, 9.31, 7.41], [6.44, 0.44, 5.52], [8.15, 8.41, 10.23], [4.17, 7.15, 2.29], [9.13, 1.78, 3.24], [1.63, 2.2, 8.91], [6.22, 4.94, 6.96], [10.11, 10.81, 0.18], [9.83, 2.65, 9.64], [4.81, 5.12, 0.17], [4.95, 6.98, 7.55], [5.42, 2.57, 0.91], [1.66, 0.69, 0.19], [8.68, 5.19, 10.59], [9.83, 5.81, 5.52], [3.35, 9.91, 7.76], [0.48, 4.61, 9.94], [1.76, 6.45, 0.46]], "Ta": [[9.37, 7.68, 5.07], [0.14, 2.23, 3.21], [4.98, 0.12, 6.92], [6.96, 9.02, 0.75], [8.01, 1.37, 4.82], [1.65, 8.86, 6.42], [0.99, 10.13, 1.36], [4.63, 4.55, 5.77], [0.41, 6.93, 1.92], [10.23, 10.85, 7.02], [9.94, 3.82, 0.18], [2.55, 1.69, 5.68]], "Zr": [[3.07, 7.11, 4.14], [6.27, 7.86, 6.0]]}}, "density": {"method": "The volume that VASP's r²SCAN+rVV10 gave after the learned potential's quench.", "known_error": "It was 4% from the measured density (root mean square) in 45 oxide glasses and dense films.", "g_per_cm3": 8.63}, "thermal_conductivity": {"method": "Calculated by the harmonic theory of Allen and Feldman, in r²SCAN+rVV10 without spin, by our plane-wave PAW DFT code. That relaxed the cell's atoms again at its volume, to 0.003 eV/Å, and found its force constants by perturbation theory, at 500 eV and Γ. They were interpolated to 4×4×4 wavevectors, with the long-ranged forces of the Born charges. A mode's diffusivity sums its couplings to the others by the heat flux, and we gave that sum's delta function a Gaussian's standard deviation of 1.1 meV, which is four spacings of the lower half of the modes. The modes have Bose–Einstein statistics, and the structure is frozen at every temperature. Anharmonicity, the long free paths of sound waves, any electrons' heat and a film's interfaces are left out.", "known_error": "It usually reads low, and it failed its check on films. For about 55 bulk oxide glasses at room temperature, it gave a median 0.8 of the measured value, and 0.65 to 1.1 for eight in ten. About a quarter of those were measured as diffusivities, which we multiplied by our own heat capacities. For 19 oxide and nitride films the median was 0.8 too, but that range was 0.5 to 1.6, and it predicted the changes between one laboratory's films no better than assuming none. In–Zn and In–Ga–Zn oxides read 0.45 to 0.75, and no oxide of Hf or Zr could be checked. Other temperatures are nearly unchecked, and the cold values can be much lower still, as Si₃N₄'s was at 100 K.", "cautions": ["Some of these results are doubtful; see the notes after them."], "at_300_k_w_per_m_k": 0.779, "along_x_y_and_z_at_300_k_w_per_m_k": [0.788, 0.782, 0.766], "by_temperature_w_per_m_k": {"100 K": 0.387, "150 K": 0.527, "200 K": 0.636, "250 K": 0.718, "300 K": 0.779, "400 K": 0.856, "500 K": 0.9, "600 K": 0.927}, "notes_on_the_results": {"cautions": ["In this cell, some interpolated modes away from Γ are imaginary, and are left out."]}}, "dielectric_response": {"method": "Perturbation theory in r²SCAN+rVV10 by our DFT code, on a shifted 2×2×2 mesh, with the ions' part from the harmonic modes at Γ. One soft mode can dominate that part in a cell.", "known_error": "These weren't themselves checked against measurements. In 356 oxide cells both constants were a median 2% above those of a method in VASP, whose static constant erred by about 25% against measured oxides. That one was 1.6 to 1.8 times too high for five of nine films with much La or Zr, and only 0.4 to 0.6 of the four highest measured constants, those of Nb₂O₅, SrTa₂O₆, LaLuO₃ and a bismuth borate.", "electronic_dielectric_constant": 4.45, "static_dielectric_constant": 20.9, "mean_born_charges_e": {"Hf": 5.12, "O": -2.48, "Ta": 5.93, "Zr": 5.13}}, "run_times": ["r²SCAN+rVV10 relaxation, perturbation theory with a field and Allen–Feldman sums in our DFT code (102 atoms): 793 s on 16 vCPUs (AMD EPYC)."]}